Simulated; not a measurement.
{"material": "amorphous SiO₂/largely crystalline HfO₂ with an oxide layer of 50% Mo and 50% Pm", "family": "dipole layers between amorphous silica and largely crystalline hafnia", "design": {"dopant": "Mo", "codopant": "Pm", "share": 50}, "added_cations_1e14_per_cm2": {"Mo": 3.63, "Pm": 3.63}, "method": "Learned potentials made this structure. NEP89 quenched the two films, and PET-MAD relaxed them, and then, with every mass set to 25 u, melted the middle of the stack at 5000 K, held it at 3200 K for 4.5 ps, cooled it to 1400 K in 9 ps and then to 100 K, and relaxed it. r²SCAN in our DFT code at 500 eV (PAW, Γ point, dipole correction) then relaxed it for up to 12 steps, towards 0.12 eV/Å. Atoms tagged 0 stayed where the potentials put them, and those tagged 2 moved as one body. The undoped stacks' and crystalline oxides' values were calculated beforehand in our DFT code, with the same PAW files. A threshold shift is the vacuum step of a blank, which is the same stack with a layer of HfO₂, less this stack's. The learned potential is poor for open 4f shells, so it melted La in place of Pm, and only the DFT relaxation tells the two apart. There Pm is trivalent, with its 4f electrons held in the core, so their levels are left out of the gap.", "check_against_measurements": "This method missed its check: for six elements, differences between mean shifts were 0.32 V off, where 0.25 was allowed and predicting no change gives 0.44. That supports a large change's direction, and not its size. The other quantities are unchecked. No measured shift was compared for Mo. No measured shift was compared for Pm.", "limits": "There is no silicon channel, gate metal or fixed charge, and the layer was put at the interface by hand. The potentials have no explicit long-range electrostatics. PET-MAD's energies favour large dipoles more than r²SCAN's do, so it probably exaggerates differences between layers. The slab's free faces can set its gap. The melt's height is fixed by an assumed volume for each oxide, which the added thickness mostly repeats.", "note": "This is one small glass. Its step scatters from glass to glass by 0.6 to 1.2 V, depending on the layer, so only the mean of many is a prediction. A state's shares are as our DFT code divides it among the atoms, and another division would give other shares.", "caution": "Some of these results are doubtful; see the notes after them.", "zero_of_the_shifts": "The blank only adds HfO₂ to HfO₂, which should shift nothing, yet its vacuum step lies 0.26 ± 0.05 V from that of the stack with no layer, for an unknown cause. So the zero of these shifts is unsure by about that much, and those from the blank were mostly more negative than the measured ones.", "threshold_shift_of_all_cells_V": {"mean": -0.366, "standard_error": 0.074, "cells": 124, "mean_from_the_stack_with_no_layer": -0.095}, "r2SCAN": {"vacuum_step_hafnia_less_silica_eV": 0.368, "slab_gap_eV": 2.778, "highest_filled_state_shares": {"O": 0.95, "Si": 0.02, "Hf": 0.0, "Mo": 0.01, "Pm": 0.02}, "lowest_empty_state_shares": {"O": 0.41, "Si": 0.02, "Hf": 0.0, "Mo": 0.56, "Pm": 0.0}, "threshold_shift_V": -1.334, "largest_force_left_eV_per_angstrom": 0.153, "dopants": {"Mo": {"effective_coordination_number": 3.87, "oxygen_bond_angstrom": 1.773, "share_of_its_oxygens_on_Si": 0.24, "share_of_its_oxygens_on_Hf": 0.29}, "Pm": {"effective_coordination_number": 5.18, "oxygen_bond_angstrom": 2.37, "share_of_its_oxygens_on_Si": 0.53, "share_of_its_oxygens_on_Hf": 0.24}}, "Si_O_Si_bridges": 42, "oxygens_on_one_Si": 12, "O_O_bonds": 0}, "HSE06_on_that_structure": {"vacuum_step_hafnia_less_silica_eV": 0.292, "slab_gap_eV": 3.875}, "structure_from_the_learned_potentials": {"cell_angstrom": [10.5, 10.5, 30.0], "elements": "O Si Si Si O O O Si O O O O O O O Si O O Si Si O O Si O O Si O O Si O Si O Si O Si O O O Si O O O O O Si Si O O O Si O O O O Si O O Si O O O O O Si O Si O Si Si Si O O O O Hf O O O Hf Hf O Hf O Hf Hf O O Hf O O O O Hf O O O O Hf Hf O O O Hf O O Hf O O O O Hf O Hf Hf O O Hf Hf Hf O O O O O O O O O Hf O O Hf Hf Hf Hf O O O O Hf O O O O Mo O O O Pm O O Pm O O Pm O O O Pm O Mo O Mo O O O O O O Mo", "tags": "00010101100101010011101101110001011110000001000010010101011110101100010112121211111222221212111212222222112122211212121121221211112122121122211111111111111111111111111111", "positions_angstrom": [[7.743, 0.365, 5.529], [9.655, 6.299, 8.148], [7.18, 1.645, 6.404], [9.404, 7.256, 12.484], [1.966, 5.513, 5.731], [2.783, 3.878, 9.734], [10.245, 7.582, 7.363], [3.117, 8.211, 9.516], [1.353, 0.017, 11.005], [6.762, 8.245, 5.335], [7.498, 1.3, 7.982], [1.914, 2.161, 15.18], [8.402, 5.485, 7.497], [7.404, 9.235, 15.203], [0.429, 5.288, 8.07], [2.503, 9.682, 11.818], [3.124, 0.401, 6.756], [3.268, 7.054, 7.494], [7.791, 9.19, 16.816], [4.955, 4.102, 13.417], [8.149, 6.299, 12.583], [9.973, 4.476, 5.778], [6.728, 6.342, 13.38], [6.16, 7.902, 13.239], [5.882, 6.712, 7.322], [1.656, 6.876, 11.576], [9.088, 8.56, 11.58], [7.392, 9.669, 9.952], [1.796, 0.036, 7.626], [5.55, 1.588, 6.205], [4.544, 6.226, 8.08], [1.854, 7.311, 10.029], [3.195, 3.532, 8.172], [8.988, 7.176, 9.407], [2.699, 4.024, 11.368], [1.951, 8.243, 12.433], [1.386, 3.192, 11.906], [1.057, 1.199, 8.52], [6.973, 10.341, 8.531], [4.412, 6.795, 5.195], [4.245, 4.676, 7.698], [9.366, 8.758, 5.344], [4.045, 2.17, 8.281], [5.822, 5.243, 12.604], [7.913, 9.271, 5.924], [8.308, 4.665, 6.1], [7.144, 5.593, 5.296], [2.264, 9.379, 8.671], [4.002, 3.438, 12.144], [2.872, 6.86, 5.916], [5.365, 10.351, 8.173], [4.408, 7.094, 9.476], [7.734, 9.245, 7.573], [5.479, 10.402, 14.104], [6.051, 6.814, 5.71], [9.917, 9.76, 9.377], [7.751, 3.126, 6.074], [8.829, 8.724, 9.999], [3.655, 9.201, 10.735], [4.787, 8.38, 15.526], [7.408, 0.204, 17.281], [1.903, 3.441, 7.16], [2.572, 5.574, 11.831], [0.908, 4.65, 6.637], [4.297, 4.779, 14.69], [5.948, 8.892, 14.523], [0.64, 10.018, 6.654], [0.274, 8.526, 6.163], [4.538, 0.976, 7.323], [0.323, 0.52, 9.86], [1.712, 7.989, 5.526], [0.143, 6.414, 11.877], [8.802, 0.553, 20.88], [2.189, 5.803, 22.983], [9.922, 2.297, 20.624], [10.162, 2.307, 22.777], [5.937, 2.224, 19.163], [2.19, 9.303, 22.986], [4.609, 2.242, 20.729], [4.627, 5.81, 20.625], [8.454, 2.337, 19.123], [9.856, 5.799, 20.672], [0.775, 9.251, 19.18], [3.655, 9.302, 24.384], [6.32, 0.559, 23.282], [7.435, 2.31, 22.984], [4.907, 5.808, 22.8], [6.32, 7.557, 23.282], [0.826, 4.076, 21.027], [4.95, 0.556, 24.756], [3.506, 7.555, 21.003], [7.766, 4.059, 24.8], [9.897, 9.291, 20.668], [6.053, 4.056, 21.077], [3.517, 4.001, 20.621], [7.432, 9.308, 22.987], [3.211, 5.975, 19.042], [3.655, 2.301, 24.384], [8.912, 2.307, 24.364], [10.204, 7.557, 24.731], [7.764, 0.56, 24.799], [10.16, 5.806, 22.777], [3.654, 5.802, 24.382], [4.907, 9.307, 22.8], [0.742, 5.918, 19.199], [2.026, 0.439, 19.373], [2.507, 7.551, 24.8], [8.428, 5.76, 19.144], [2.507, 4.052, 24.8], [4.95, 7.553, 24.757], [1.075, 0.552, 23.265], [8.778, 7.54, 20.926], [2.062, 7.6, 19.584], [1.075, 4.052, 23.262], [3.476, 0.566, 20.883], [2.507, 0.552, 24.805], [7.347, 4.064, 19.452], [8.912, 5.806, 24.364], [1.939, 4.255, 19.247], [1.761, 0.653, 17.264], [10.206, 4.054, 24.732], [1.266, 3.885, 17.273], [10.203, 0.557, 24.732], [4.95, 4.056, 24.758], [0.8, 7.572, 21.17], [4.908, 2.309, 22.801], [6.051, 0.617, 21.137], [8.518, 9.262, 19.143], [4.641, 9.31, 20.687], [3.263, 9.245, 19.093], [2.19, 2.301, 22.986], [7.292, 7.548, 19.455], [1.074, 7.553, 23.262], [8.911, 9.306, 24.364], [7.369, 0.486, 19.406], [7.434, 5.807, 22.985], [0.235, 6.518, 16.376], [8.79, 4.034, 20.937], [7.765, 7.557, 24.799], [6.32, 4.058, 23.283], [10.16, 9.307, 22.777], [3.528, 2.076, 18.816], [0.811, 0.536, 21.088], [0.858, 2.259, 19.146], [0.059, 8.01, 15.634], [6.425, 3.739, 17.316], [6.884, 6.035, 14.936], [0.066, 0.991, 13.44], [3.273, 10.477, 15.26], [9.889, 1.647, 10.594], [9.858, 7.818, 13.95], [5.61, 1.0, 12.112], [7.149, 7.823, 17.384], [6.029, 9.329, 19.306], [7.584, 1.549, 14.866], [9.46, 9.069, 16.627], [3.157, 0.131, 12.904], [9.218, 3.304, 13.086], [5.247, 6.089, 16.447], [9.798, 2.038, 16.173], [10.327, 2.254, 12.338], [4.845, 1.599, 16.259], [0.969, 2.235, 16.644], [7.617, 0.964, 12.781], [5.831, 2.752, 13.709], [6.023, 7.495, 21.124], [1.646, 8.714, 15.558], [3.822, 4.127, 17.299], [5.915, 5.838, 19.07], [4.879, 2.777, 17.551]]}, "structure_after_r2SCAN": {"cell_angstrom": [10.5, 10.5, 30.0], "elements": "O Si Si Si O O O Si O O O O O O O Si O O Si Si O O Si O O Si O O Si O Si O Si O Si O O O Si O O O O O Si Si O O O Si O O O O Si O O Si O O O O O Si O Si O Si Si Si O O O O Hf O O O Hf Hf O Hf O Hf Hf O O Hf O O O O Hf O O O O Hf Hf O O O Hf O O Hf O O O O Hf O Hf Hf O O Hf Hf Hf O O O O O O O O O Hf O O Hf Hf Hf Hf O O O O Hf O O O O Mo O O O Pm O O Pm O O Pm O O O Pm O Mo O Mo O O O O O O Mo", "tags": "00010101100101010011101101110001011110000001000010010101011110101100010112121211111222221212111212222222112122211212121121221211112122121122211111111111111111111111111111", "positions_angstrom": [[7.743, 0.365, 5.529], [9.655, 6.299, 8.148], [7.18, 1.645, 6.404], [9.318, 7.162, 12.458], [1.966, 5.513, 5.731], [2.774, 3.883, 9.71], [10.245, 7.582, 7.363], [3.084, 8.209, 9.554], [1.308, 0.041, 11.02], [6.762, 8.245, 5.335], [7.498, 1.3, 7.982], [1.625, 1.607, 15.26], [8.402, 5.485, 7.497], [7.16, 8.82, 15.334], [0.429, 5.288, 8.07], [2.379, 9.637, 11.869], [3.124, 0.401, 6.756], [3.268, 7.054, 7.494], [7.512, 8.714, 16.987], [4.837, 3.974, 13.407], [8.043, 6.232, 12.519], [9.973, 4.476, 5.778], [6.657, 6.11, 13.369], [5.95, 7.614, 13.281], [5.882, 6.712, 7.322], [1.574, 6.818, 11.547], [9.053, 8.507, 11.587], [7.406, 9.656, 9.934], [1.796, 0.036, 7.626], [5.55, 1.588, 6.205], [4.544, 6.226, 8.08], [1.816, 7.288, 10.006], [3.195, 3.532, 8.172], [8.975, 7.162, 9.394], [2.651, 3.996, 11.344], [1.808, 8.188, 12.417], [1.307, 3.213, 11.809], [1.057, 1.199, 8.52], [6.973, 10.341, 8.531], [4.412, 6.795, 5.195], [4.245, 4.676, 7.698], [9.366, 8.758, 5.344], [4.045, 2.17, 8.281], [5.87, 4.934, 12.562], [7.913, 9.271, 5.924], [8.308, 4.665, 6.1], [7.144, 5.593, 5.296], [2.264, 9.379, 8.671], [3.92, 3.327, 12.107], [2.872, 6.86, 5.916], [5.365, 10.351, 8.173], [4.394, 7.115, 9.469], [7.734, 9.245, 7.573], [5.212, 10.068, 14.297], [6.051, 6.814, 5.71], [9.936, 9.706, 9.374], [7.751, 3.126, 6.074], [8.822, 8.704, 10.01], [3.565, 9.184, 10.8], [4.539, 7.971, 15.563], [6.996, -0.259, 17.33], [1.903, 3.441, 7.16], [2.54, 5.551, 11.795], [0.908, 4.65, 6.637], [4.105, 4.868, 14.479], [5.721, 8.543, 14.609], [0.64, 10.018, 6.654], [0.274, 8.526, 6.163], [4.538, 0.976, 7.323], [0.294, 0.504, 9.844], [1.712, 7.989, 5.526], [0.058, 6.34, 11.805], [8.278, -0.023, 20.874], [1.666, 5.247, 22.966], [9.433, 1.733, 20.613], [9.64, 1.752, 22.76], [5.461, 1.717, 19.125], [1.667, 8.747, 22.969], [4.134, 1.801, 20.699], [4.141, 5.264, 20.63], [7.996, 1.782, 19.129], [9.362, 5.246, 20.655], [0.256, 8.629, 19.152], [3.133, 8.746, 24.367], [5.797, 0.003, 23.265], [6.912, 1.754, 22.968], [4.385, 5.252, 22.783], [5.797, 7.001, 23.265], [0.3, 3.461, 21.034], [4.428, -0.0, 24.74], [2.999, 6.991, 20.998], [7.243, 3.503, 24.784], [9.374, 8.724, 20.648], [5.558, 3.521, 21.037], [2.982, 3.504, 20.856], [6.91, 8.753, 22.97], [2.739, 5.322, 19.075], [3.133, 1.746, 24.367], [8.39, 1.751, 24.348], [9.682, 7.002, 24.714], [7.242, 0.004, 24.782], [9.638, 5.25, 22.76], [3.132, 5.246, 24.365], [4.384, 8.752, 22.784], [0.261, 5.313, 19.218], [1.462, -0.237, 19.33], [1.985, 6.996, 24.783], [7.957, 5.223, 19.129], [1.985, 3.496, 24.783], [4.428, 6.998, 24.74], [0.553, -0.004, 23.248], [8.256, 7.009, 20.894], [1.573, 6.965, 19.581], [0.553, 3.496, 23.245], [2.998, 0.114, 20.627], [1.984, -0.004, 24.788], [6.889, 3.524, 19.421], [8.39, 5.25, 24.347], [1.502, 3.639, 19.346], [1.533, 0.146, 17.308], [9.683, 3.498, 24.716], [0.935, 3.357, 17.291], [9.68, 0.001, 24.715], [4.428, 3.5, 24.741], [0.282, 7.01, 21.149], [4.386, 1.753, 22.784], [5.513, 0.082, 21.121], [8.025, 8.736, 19.034], [4.136, 8.775, 20.652], [2.756, 8.62, 19.082], [1.668, 1.745, 22.969], [6.788, 6.983, 19.444], [0.552, 6.997, 23.245], [8.389, 8.751, 24.348], [6.842, -0.009, 19.432], [6.912, 5.252, 22.968], [-0.04, 6.101, 16.312], [8.296, 3.481, 20.921], [7.243, 7.001, 24.782], [5.797, 3.502, 23.266], [9.638, 8.751, 22.76], [3.1, 2.164, 18.738], [0.288, -0.056, 21.063], [0.403, 1.655, 19.106], [-0.173, 7.655, 15.693], [6.175, 3.24, 17.292], [6.82, 5.752, 14.914], [-0.128, 1.103, 13.341], [3.035, 10.037, 15.34], [9.793, 1.618, 10.478], [9.753, 7.644, 13.952], [5.366, 0.899, 12.462], [6.774, 7.312, 17.381], [5.536, 8.786, 19.292], [7.128, 1.136, 15.265], [9.178, 8.617, 16.724], [2.998, -0.005, 13.042], [9.037, 3.398, 12.776], [5.12, 5.749, 16.339], [9.462, 1.495, 16.192], [10.201, 2.326, 12.2], [4.477, 1.114, 16.342], [0.638, 1.715, 16.692], [7.335, 0.729, 13.172], [5.508, 2.589, 13.962], [5.51, 6.955, 21.102], [1.424, 8.353, 15.708], [3.653, 3.821, 16.803], [5.434, 5.31, 19.028], [4.491, 2.478, 17.456]]}, "notes_on_the_results": {"known_limit": "Where our DFT code holds a lanthanide's 4f shell in the core, it uses pslibrary's PAW files with an added f projector. That projector was set by agreement with VASP, so a repeat in VASP isn't wholly independent. "}, "run_times": ["melt and quench of 2 cells with the learned potential PET-MAD, 64 runs (170 atoms): 2,472 to 7,018 s each on 4 vCPUs (AMD EPYC, Intel Xeon).", "r²SCAN relaxation in our DFT code, 126 runs (170 atoms): 130 to 1,284 s each on 16 vCPUs (AMD EPYC, Intel Xeon).", "HSE06 single point in our DFT code, 4 runs (170 atoms): 498 to 1,972 s each on 16 vCPUs (AMD EPYC, Intel Xeon)."]}